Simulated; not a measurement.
{"material": "amorphous Al₅₆Si₄₄ oxynitride with 36% N", "family": "silicate glasses and oxynitrides", "design": {"base": "Al", "second": "Si", "second_percent": 44, "third": null, "third_percent": 0, "fourth": null, "fourth_percent": 0, "nitrogen": 36}, "nominal_atomic_percent": {"Al": 22.79, "N": 21.35, "O": 37.96, "Si": 17.9}, "method": "The learned potential PET-MAD-S 1.6 cooled 6 melts of about 100 atoms (starting temperature 3800 to 4000 K) at 83 to 89 K/ps, with its pressure corrected to DFT's, to 45% of their starting temperature, and then to 300 K in a few ps. r²SCAN+rVV10 then relaxed each glass's atoms and volume at 0 K. Springs kept the hot anions from pairing. So fast a quench leaves more disorder than a real glass has, and the composition may really crystallise or unmix. VASP then calculated the cells in r²SCAN+rVV10 at one k-point, without spin. A cell counts as relaxed if no force is over 0.15 eV/Å. A learned potential proposes how the ions follow a strain or a field, and directions in which it slides are pinned. That can leave one cell's modulus a fifth too high. The moduli are Voigt's averages, an upper bound. Neighbours are counted within 1.32 times the cation's usual distance to its three nearest anions, and their means are over the cations. The mean bond length averages each kind of bond's median. The formation energy is from the elements' crystals and molecules, whose runs had their own cutoff and k-meshes, with no correction. The electrons' responses are plain r²SCAN's. The spectrum is of independent electrons on a finer mesh, with the empty bands raised by HSE06's shift. Tauc's line is fitted where α is 30,000 to 200,000 per cm, and no gap is given where it ends well below the cells' lowest transitions. The index is at 633 nm, from ε∞ in a finite field, with that spectrum's dispersion.", "check_against_measurements": {"summary": "Against measurements on dense films and bulk glasses of oxides and oxynitrides, this method's mean error, and its root-mean-square error in a change, were: density 1% low and 5% (45 cases); Young's modulus 18% low and 21% (29 cases); index 1% high and 3% (34 cases); dielectric constant κ 3% low and 37% (76 cases); Tauc gap 13% low and 23% (31 cases, and 1 with no value). Over amorphous materials of all sorts, they were 1% high and 2% for 50 bond lengths, and 1% high and 13% for 53 coordination numbers. No formation energy or thermal conductivity was compared.", "properties": {"density": {"bar": "met", "least_change_taken_as_resolved": "12%"}, "Young's modulus": {"bar": "missed, with an error in a change of 21% (23% among films), against a bar of 11% and 64% for predicting no change", "least_change_taken_as_resolved": "26%"}, "refractive index": {"bar": "missed, with an error in a change of 4.1% among films, against a bar of 3.5% and 19% for predicting no change", "least_change_taken_as_resolved": "7%"}, "dielectric constant κ": {"bar": "missed, with an error in a change of 37% (45% among films), against a bar of 15% and 90% for predicting no change", "least_change_taken_as_resolved": "57%"}, "Tauc gap": {"bar": "missed, with an error in a change of 23%, against a bar of 9% and 39% for predicting no change", "least_change_taken_as_resolved": "26%"}, "mean bond length": {"bar": "missed, with an error in a change of 2.7% among films, against a bar of 2% and 22% for predicting no change", "least_change_taken_as_resolved": "4%"}, "mean coordination number": {"bar": "missed, with an error in a change of 13% (15% among films), against a bar of 10% and 69% for predicting no change", "least_change_taken_as_resolved": "17%"}}}, "density_g_per_cm3": {"mean": 2.971, "standard_error": 0.042, "cells": 6}, "youngs_modulus_gpa": {"mean": 171.125, "standard_error": 5.467, "cells": 6}, "refractive_index": {"mean": 1.787, "standard_error": 0.01, "cells": 4}, "static_dielectric_constant": {"mean": 8.16, "standard_error": 0.349, "cells": 4}, "tauc_gap_ev": {"mean": 5.311, "standard_error": 0.076, "cells": 4}, "mean_coordination": {"mean": 4.212, "standard_error": 0.05, "cells": 6}, "mean_bond_length_angstrom": {"mean": 1.775, "standard_error": 0.006, "cells": 6}, "formation_energy_ev_per_atom": {"mean": -2.348, "standard_error": 0.015, "cells": 6}, "reuss_lower_bound_on_youngs_modulus_gpa": 161.715, "neighbours": {"Al": {"N": {"number": 1.62, "median_distance_angstrom": 1.879}, "O": {"number": 2.759, "median_distance_angstrom": 1.82}}, "N": {"Al": {"number": 1.721, "median_distance_angstrom": 1.879}, "Si": {"number": 1.589, "median_distance_angstrom": 1.711}}, "O": {"Al": {"number": 1.658, "median_distance_angstrom": 1.82}, "Si": {"number": 0.996, "median_distance_angstrom": 1.655}}, "Si": {"N": {"number": 1.898, "median_distance_angstrom": 1.711}, "O": {"number": 2.102, "median_distance_angstrom": 1.655}}}, "spectrum": {"note": "Near and below the gap it includes the defect states that so fast a quench leaves.", "photon_energy_ev": [4.3, 4.8, 5.3, 5.8, 6.3, 6.8, 7.3, 7.8, 8.3], "epsilon_2": [0.0, 0.016, 0.051, 0.151, 0.288, 0.616, 0.934, 1.403, 1.855]}, "notes_on_the_results": {"remarks": ["HSE06's highest filled and lowest empty levels at Γ, which may be a defect's, lie 4.57, 4.48, 4.64, 4.60 eV apart in the cells. It puts the six levels on each side of the gap 0.93 eV further apart, on average, than r²SCAN does.", "Tauc's line is fitted to the cells' mean r²SCAN spectrum of independent electrons, raised by that much, where α is 30,000 to 200,000 cm⁻¹. α first reaches 10,000 cm⁻¹ at 5.45 eV and 100,000 cm⁻¹ at 6.80 eV.", "The cells' own indices are 1.796, 1.790, 1.759, 1.803, and those cells' mean density is 3.006 g/cm³."]}, "run_times": ["melt and quench on the learned potential PET-MAD-S 1.6 (with VASP's single points, to correct its pressure), 6 runs (98 to 103 atoms): 5,752 to 10,807 s each on 4 vCPUs (AMD EPYC).", "r²SCAN+rVV10 relaxation in VASP, 6 runs (98 to 103 atoms): 232 to 333 s each on 16 vCPUs (AMD EPYC, Intel Xeon).", "r²SCAN response to a field in VASP, 4 runs (98 to 103 atoms): 477 to 880 s each on 16 vCPUs (AMD EPYC, Intel Xeon).", "r²SCAN+rVV10 force constants in VASP, 4 runs (98 to 103 atoms): 331 to 773 s each on 16 vCPUs (AMD EPYC, Intel Xeon).", "r²SCAN+rVV10 elastic constants in VASP, 6 runs (98 to 103 atoms): 529 to 1,042 s each on 16 vCPUs (AMD EPYC).", "HSE06 levels in VASP, 4 runs (98 to 103 atoms): 85 to 145 s each on 16 vCPUs (AMD EPYC, Intel Xeon).", "r²SCAN optical spectrum in VASP, 4 runs (98 to 103 atoms): 337 to 457 s each on 16 vCPUs (AMD EPYC, Intel Xeon)."]}